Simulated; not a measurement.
{"formula": "Li2EuGeS4", "space_group": "I-42m", "property": "relaxed structure and ground state", "method": {"name": "HSEsol", "program": "our DFT code", "in_general": "The crystal is relaxed with density functional theory in our DFT code, a plane-wave PAW code, using HSEsol, a hybrid of PBEsol with a quarter of exact exchange at short range, with spin. DFT starts from a learned potential's guess (PET-MAD or PET-OMat) where that lies near the starting structure, and from the starting structure too where the guess goes far. A few collinear magnetic orders are tried wherever a moment survives, and the relaxation keeps the starting symmetry unless such an order lowers it. All this is at 0 K, for perfectly ordered crystals, without zero-point energy, spin–orbit coupling, a Hubbard U or long-range dispersion forces. Here r²SCAN relaxes each crystal first and searches its magnetic orders. HSEsol then relaxes it again on a coarser k-mesh, and its energy is corrected to the usual mesh by the change that r²SCAN shows between the two. In HSE06, where we tested it, that leaves an error of about 2 meV per atom in an insulator, and up to 20 in a metal. Where both functionals give a crystal no moments and a gap of over 0.15 eV, and r²SCAN shows that the coarser mesh displaces its structure, that is corrected in the same way.", "caveats": ["With divalent europium a hybrid's gap can depend on the code. In HSE06, on the same structures of 18 such crystals, VASP's gap was 6 to about 75% narrower than that of our DFT code, with a median of 13%. The difference was mostly about 0.2 eV, so it matters most in narrow gaps. Our DFT code is probably nearer to HSE06's own result, since its all-electron and PAW gaps agreed within 3% in three such crystals, though no independent code has confirmed that.", "HSEsol keeps HSE06's screening length, which HSE06's authors chose partly by its agreement with 13 solids' measured band gaps, and this crystal may have been among them."]}, "notes": ["Eu's 4f electrons are in the valence. Functionals often place such levels poorly, and we haven't tested HSEsol on them."], "structure": {"cell": {"a": 6.491, "c": 7.614}, "sites": [["Li", "4d", 0, 0.5, 0.25], ["Eu", "2a", 0, 0, 0], ["Ge", "2b", 0, 0, 0.5], ["S", "8i", 0.1969, 0.1969, 0.335]], "relaxed_in": "HSEsol", "starting_structure": "a measured one from the Crystallography Open Database", "before_relaxation": {"space_group": "I-42m", "cell": {"a": 6.545, "c": 7.696}, "sites": [["Li", "4d", 0, 0.5, 0.25], ["Eu", "2a", 0, 0, 0], ["Ge", "2b", 0, 0, 0.5], ["S", "8i", 0.1964, 0.1964, 0.3364]]}}, "values": {"volume_Å3_per_atom": 20.05, "density_g_per_cm3": 3.8, "formation_energy_eV_per_atom": -1.392, "band_gap_eV": 2.0, "least_direct_gap_eV": 2.06, "magnetic_order": "antiferromagnetic", "net_spin_moment_μB_per_formula_unit": 0.0, "largest_atomic_spin_moment_μB": 6.91}, "measured": ["Measured at an unlisted temperature: a = 6.545 Å and c = 7.696 Å (Aitken et al., Chemistry of Materials, 2001; COD 4000111). The relaxed volume is 2.7% smaller. In the measured cell, the relaxed fractional coordinates put every atom within 0.02 Å of its measured place."], "notes_on_the_results": {"notes": ["Relaxed Li₂EuGeS₄: space group I-42m, 8 atoms in the primitive cell, 20.05 Å³ per atom, 3.80 g/cm³", "Neighbours: Li has 4 S at 2.43 Å [LiS₄, with angles of 94 and 149°]. Eu has 8 S (4 at 3.05 and 4 at 3.13 Å) [EuS₈ triangular dodecahedron]. Ge has 4 S at 2.20 Å [GeS₄ tetrahedron]. S has 1 Ge at 2.20 Å, 2 Li at 2.43 Å and 2 Eu at 3.05 and 3.13 Å. The shortest Li–Eu distance is 3.76 Å, Li–Ge 3.76 Å, Li–Li 3.81 Å and Eu–Ge 3.81 Å.", "Formation energy: −1.392 eV per atom, from bcc Li (space group Im-3m), distorted bcc Eu (space group Cmme, antiferromagnetic in the lowest state that our search found in HSEsol), Ge (space group Fd-3m) and orthorhombic S₈ (space group Fddd).", "Magnetism: antiferromagnetic, with no net moment. Spins are opposed in all of the Eu–Eu pairs at 5.96 Å and in none at 6.49 Å. The spins form alternating (001) layers, 3.8 Å apart. The pairs that S bridges at over 140° are Eu–S–Eu at 5.96 Å (150°), all opposed. The moments within atomic spheres, whose radii are about 0.4 of each atom's shortest bond and so grow with it, are Eu ±6.91 μB. r²SCAN searched the magnetic orders from four collinear starts, and its best with opposed spins was then relaxed in HSEsol, as were parallel spins. In HSEsol it lies 0.8 meV per Eu below them, which is too little to rank them. In r²SCAN itself, the best order with opposed spins lies 0.5 meV per Eu below parallel spins.", "r²SCAN had relaxed the crystal to 20.55 Å³ per atom.", "Band gap (HSEsol): 2.00 eV, indirect. The least direct gap is 2.06 eV. That is in the zone of the magnetic cell, which is twice as large as the crystal's primitive cell and folds its bands. On this structure r²SCAN's gap is 0.35 eV, and its least direct gap is 0.38 eV."]}, "run_times": {"this_calculation": ["The learned potential PET-OMat, first guess at the structure, which DFT may not use (8 atoms): 9 s on 4 vCPUs (Intel Xeon).", "Our DFT code, r²SCAN single point, 11 runs (spin-polarised): from 10 s (8 atoms, 75 k-points) to 52 s (16 atoms, 108 k-points) on 4 vCPUs (AMD EPYC), summing to 4.3 min.", "Our DFT code, r²SCAN relaxation (8 atoms, 5×5×5 k-mesh, spin-polarised, 6 steps): 22 s on 4 vCPUs (AMD EPYC).", "Our DFT code, HSEsol single point, 5 runs (spin-polarised): from 62 s (8 atoms, 4×4×4 k-mesh) to 3.4 min (16 atoms, 32 k-points) on 16 vCPUs, summing to 9.9 min.", "Our DFT code, PBEsol+U single point, 2 runs (spin-polarised): 4 s (8 atoms, 16 k-points) and 6 s (16 atoms, 8 k-points) on 4 vCPUs (AMD EPYC).", "Our DFT code, HSEsol relaxation, 2 runs (spin-polarised, 4 steps): 2.4 min (8 atoms, 4×4×4 k-mesh) and 12 min (16 atoms, 32 k-points) on 16 vCPUs (Intel Xeon).", "Our DFT code, r²SCAN single point with band energies, 2 runs (16 atoms, 128 k-points, spin-polarised): 20 s (bands at 61 k-points) and 32 s (bands at 14 k-points) on 16 vCPUs.", "Together these used 6.9 vCPU-hours."]}}